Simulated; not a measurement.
{"fragment": "Mo(OH)", "formula": "MoHO", "face": "hexagonal MoSi₂(10-11)", "about": "Part of a network of reactions for the thermal atomic layer deposition of MoSi2 on itself. The slab was cut from the crystal at rev-vdW-DF2's lattice (a = 4.612, c = 6.600 Å), and is 6.8 Å thick, with its lowest 45% of atoms held and Si outermost. In rev-vdW-DF2 it had the lowest surface energy, by only 0.7%, of 24 endings of 6 low-index faces that aren't polar, each in its smallest cell, at chemical potentials midway between those of the film's equilibria with its two neighbouring solids. In rev-vdW-DF2's tests of this slab with Cl, CO and an adatom, a finer k-mesh than the energies' moved an energy of adsorption by up to 0.02 eV (1.5%), a wider cell (where the site was the same) by 0.02 eV (1.3%), and more held layers by 0.03 eV (2.0%), where the percentages are of those energies' mean size. The solid MoSi2 of a cycle's reactions is the usual form, against which this one's static energy is +0.028 eV an atom in rev-vdW-DF2. The film is taken to be this form of the crystal, though it may grow in another, or be amorphous.", "method": "Plane-wave PAW DFT. rev-vdW-DF2 made the structures and vibrations, from starts that learned potentials proposed, and r²SCAN+rVV10, optB88-vdW and RPBE are single points on those structures. optB88-vdW is close kin to rev-vdW-DF2, so their agreement shows little, and RPBE has no dispersion, so it binds large fragments too weakly. A star marks what is adsorbed. Each fragment is alone in its cell on a clean face, where a film that grows is crowded and rough. Energies are electronic, with no zero-point energy unless they say so. The slab is Mo18Si42, with its lowest 27 atoms held, in a cell of 1.07 nm² by 22.5 Å, with a dipole correction. Its k-mesh is 2×2 shifted for structures and 3×3 for energies, which are extrapolated from a Gaussian smearing of 0.2 eV. Each energy had a search for lower electronic states. rev-vdW-DF2's also tested for a magnet, and the other methods have spin only where it found one. Free molecules and solids were relaxed in rev-vdW-DF2 too, in cells and meshes of their own, and each method has one cutoff for them and the slab. Atoms count as bonded within 1.22 times the sum of their covalent radii plus 0.1 Å, and hollows of different stacking aren't told apart. Wavenumbers are with the slab held still, so by the reduced mass the stretch of a bond to one of its atoms is too low, by up to about half where that atom is much the lighter.", "search": "The learned potential PET-MAD relaxed 40 starts, which were made by docking it at random sites. It then tried 16 changes to the lowest. Another learned potential relaxed 96 more starts. DFT relaxed 4 of the proposed structures.", "known_errors": ["Against 9 binding energies of H, O and small molecules on Ru, Rh and Ir, derived from measurements, the mean absolute error was 0.33 eV (29% of the mean size) in rev-vdW-DF2, 0.49 (43%) in r²SCAN+rVV10, 0.33 (29%) in optB88-vdW and 0.29 (25%) in RPBE. In rev-vdW-DF2, all of them were too strong. RPBE's error is mostly that of NH₃ and two alkanes, which it binds too weakly or not at all. In rev-vdW-DF2, 7 differences between them of over 0.2 eV (0.61 on average) were 25% off, and 100% had the right sign. So rev-vdW-DF2 missed our pass mark (0.2 eV and 25%, with differences under 50% off and 85% right in sign). Trends between faces are barely tested. No measured case had a halogen, a precursor or a large ligand, or was on Mo or a compound.", "In all 26 whole reactions that were checked against tabulated enthalpies (of metal halides, carbonyls and RuO₄), all four methods put the way from the gaseous precursor to the film too far uphill, by a mean 1.6 to 1.9 eV a molecule (47% to 57% of the mean size). Their spread doesn't show this error, and how it's shared among the steps is unknown.", "A random 75 early fragments were searched again, about three times as hard and from another seed. In rev-vdW-DF2 that found a state over 0.1 eV lower (3% of a mean formation energy) in 6 of them, by at most 0.8 eV. The larger ones among them had had about 50 to 65 starts on PET-MAD, where later ones have 112."], "first_starts_that_became_something_else_on_PET-MAD": {"Mo* + OH*": 2}, "formation_energy_eV": {"reaction": "Mo(solid) + H2O(g) → Mo(OH)* + 0.5 H2(g)", "rev-vdW-DF2": -0.44, "r²SCAN+rVV10": -0.63, "optB88-vdW": -0.52, "RPBE": -0.36, "range": "0.27 eV, 55% of their mean size (0.19 eV without RPBE)", "signs": "agree"}, "in_rev-vdW-DF2": {"bonded": "Mo to 1 Mo and 3 Si", "bonds_to_the_slab_Å": {"Mo1–Si(s)": [2.34, 2.42, 2.43], "Mo1–Mo(s)": [2.65]}, "own_bonds_Å": {"Mo1–O2": 1.89, "O2–H3": 0.97}, "bader_charge_e": 0.09, "bader_charges_e": {"Mo1": 0.6, "O2": -1.09, "H3": 0.57}, "work_function_eV": {"clean": 5.07, "with_it": 4.82}, "d_band_centre_of_the_bonded_atoms_when_clean_eV": -0.1, "largest_move_of_a_slab_atom_Å": 0.43, "wavenumbers_cm-1": "83 104 184 191 210 239 499 660 3677", "poses_and_their_eV_above_it_on_the_structures_mesh": [["Mo to 1 Mo and 3 Si", 0.0], ["Mo to 2 Mo and 3 Si", 0.01], ["Mo to 3 Mo and 3 Si", 0.2], ["Mo to 1 Mo and 4 Si", 0.23]], "structure_Å": "Mo1 0.00 0.00 0.84; O2 0.50 0.42 2.62; H3 1.40 0.50 2.96; Mo(s) 1.68 -0.46 -1.15; Si(s) -0.21 1.35 -1.17; Si(s) -2.28 0.03 0.05; Si(s) -0.53 -2.14 0.06"}, "run_times": ["a search for a fragment's poses with the learned potential PET-MAD (63 atoms): 139 s on 16 vCPUs (AMD EPYC).", "relaxations with a learned potential, and not DFT (63 atoms): 23 s on one shared H100.", "rev-vdW-DF2 relaxation of a slab, 5 runs (60 to 63 atoms): 35 to 209 s each on 16 vCPUs (AMD EPYC, Intel Xeon).", "rev-vdW-DF2 single point on a slab, with a search for lower electronic states, 4 runs (60 to 63 atoms): 17 to 338 s each on 16 vCPUs (AMD EPYC, Intel Xeon).", "r²SCAN+rVV10 single point on a slab, with a search for lower electronic states, 2 runs (60 to 63 atoms): 61 to 199 s each on 16 vCPUs (AMD EPYC, Intel Xeon).", "optB88-vdW single point on a slab, with a search for lower electronic states, 2 runs (60 to 63 atoms): 30 to 101 s each on 16 vCPUs (AMD EPYC, Intel Xeon).", "RPBE single point on a slab, with a search for lower electronic states, 2 runs (60 to 63 atoms): 21 to 34 s each on 16 vCPUs (AMD EPYC, Intel Xeon).", "rev-vdW-DF2 force constants of an adsorbate by finite differences in the DFT code (63 atoms): 119 s on 16 vCPUs (AMD EPYC)."]}